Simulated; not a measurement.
{"formula": "Pb2ZnO2Br2", "space_group": "C2/m", "property": "one free layer's structure and bands, and the energy to peel it off the crystal", "method": {"name": "r²SCAN+rVV10, with HSE06 for the gap that is marked so", "program": "dft", "known_error": "In our tests its exfoliation energies lay within the wide scatter of measurements for three crystals and 35% under the one measurement for a fourth, the gaps of 11 monolayers were on average a fifth narrower than tunnelling spectra give on a substrate (which itself narrows them), and the ionisation energies of three dichalcogenides were within 0.15 eV of the usual values on a substrate, so that with the narrow gaps their affinities came out 0.4 to 0.6 eV too large, while wide-gap BN's ionisation energy was 1.5 eV too small. Those tests were all without HSE06."}, "notes": ["Here k is in the reciprocal vectors of the layer's cell.", "The layer's other figures leave out spin–orbit coupling.", "The layer was relaxed with about 14 Å of vacuum between its images, keeping its symmetry, and wasn't tested for distortions or unstable vibrations. Its cell is converged to about 0.3% by its stress, with any steps made between relaxations in fixed cells.", "The space group and the ground state are the bulk crystal's, as are the sizes of the errors in the later notes, though their warnings about the method hold for the layer too.", "The remaining notes are on the crystal's structure and ground state.", "The gap in r²SCAN+rVV10 is typically 20 to 30% too narrow, by our tests.", "With spin–orbit coupling a gap in r²SCAN+rVV10 is usually too narrow, so it needn't be nearer the real one than the gap without."], "caution": "Some of these results are doubtful; see the notes after them.", "structure": {"free_layer": {"layer_group_in_its_standard_setting": "c2/m11", "cell": {"a": 3.841, "b": 6.091, "gamma": 108.38}, "columns": ["element", "x", "y", "height_Å"], "atoms": [["Pb", 0.2305, 0.461, -1.541], ["Pb", 0.7695, 0.539, 1.541], ["Zn", 0.5, 0.0, 0.0], ["O", 0.6615, 0.3229, -0.392], ["O", 0.3385, 0.6771, 0.392], ["Br", 0.9581, 0.9162, -1.983], ["Br", 0.0419, 0.0838, 1.983]], "relaxed_in": "r²SCAN+rVV10"}, "bulk_crystal": {"cell": {"a": 11.595, "b": 3.871, "c": 7.792, "beta": 121.82}, "sites": [["Pb", "4i", 0.19, 0, 0.7668], ["Zn", "2a", 0, 0, 0], ["O", "4i", 0.1799, 0, 0.0595], ["Br", "4i", 0.4344, 0, 0.6947]], "relaxed_in": "r²SCAN+rVV10", "starting_structure": "a calculated one from the Alexandria database"}}, "values": {"exfoliation_energy_meV_per_Å2": 25.4, "exfoliation_energy_meV_per_atom": 81, "layer_band_gap_eV": 3.41, "layer_gap_is_direct": null, "layer_least_direct_gap_eV": 3.42, "layer_least_direct_gap_at": "k = (0, 0.5)", "layer_band_gap_hse06_eV": 3.94, "layer_band_gap_with_spin_orbit_eV": 3.1, "layer_ionisation_energy_eV": 5.95, "layer_electron_affinity_eV": 2.54, "layer_magnetic_order": "none", "layer_thickness_between_outermost_nuclei_Å": 3.97, "layer_strain_when_freed_percent": {"least": -0.8, "greatest": -0.3}, "layer_spacing_in_the_crystal_Å": 6.62, "shortest_contact_between_layers_Å": 3.65}, "ground_state": {"method": "r²SCAN+rVV10", "program": "dft", "energy_above_hull_meV_per_atom": 17, "magnetic_order": "none"}, "notes_on_the_results": {"notes": ["The layer's gap comes out indirect, with its valence top at k = (0, 0.5) and its conduction bottom at a point near k = (0.46, −0.23), but by under 0.1 eV, too little for the method to settle.", "In HSE06, by the DFT code, at the same positions and without spin–orbit coupling, the layer's gap is 3.94 eV, direct or nearly so. The crystal's gap in HSE06 is 3.20 eV.", "In the DFT code's r²SCAN+rVV10, the layer's gap is 3.10 eV with spin–orbit coupling and 3.41 eV without.", "The shortest contact between the crystal's layers is Pb–Br, which may be partly a chemical bond, unlike those in the van der Waals crystals of our tests."]}, "run_times": {"this_property": ["r²SCAN+rVV10 single point, 12 runs (7 atoms): from 6 s to 26 s (both of those: 144 k-points) on 4 vCPUs, summing to 3.5 min.", "r²SCAN+rVV10 relaxation in a fixed cell, 4 runs (7 atoms, 36 k-points, cell with vacuum): from 10 s (6 steps) to 15 s (5 steps) on 16 vCPUs (Intel Xeon), summing to 52 s.", "r²SCAN+rVV10 single point with band energies, 2 runs (7 atoms, bands at 66 k-points, cell with vacuum): 5 s (36 k-points) and 12 s (24 k-points) on 16 vCPUs.", "r²SCAN+rVV10 single point with band energies, 4 runs (7 atoms, cell with vacuum): from 29 s (36 k-points, bands at 30 k-points) to 35 s (36 k-points, bands at 39 k-points) on 4 vCPUs (Intel Xeon), summing to 2.1 min.", "HSE06 single point with band energies, 2 runs (7 atoms): 7 s (15 k-points, bands at 3 k-points, cell with vacuum) and 14 s (72 k-points, bands at 4 k-points) on 16 vCPUs.", "r²SCAN+rVV10+SOC single point with band energies, 2 runs (7 atoms, 15 k-points, cell with vacuum): 13 s (bands at 11 k-points) and 14 s (with a search for the band edges over many further k-points) on 16 vCPUs (Intel Xeon).", "Together these used 54 vCPU-minutes."]}}